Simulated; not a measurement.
{"formula": "Sc2Pd4Au3", "space_group": "C2/m", "property": "electric field gradients and quadrupole couplings", "method": {"name": "r²SCAN", "program": "our DFT code", "known_error": "These runs use's own PAW data, which differ from the ground state's."}, "notes": ["The gradients are for atoms at rest. Vzz is the tensor's principal value of largest size. A coupling is the size of eQVzz/h, for the isotope's tabulated quadrupole moment Q (Stone, IAEA, INDC(NDS)-0833, 2021). A site's number counts its element's sites in the structure's order.", "Spin–orbit coupling is left out, which can move the gradients at and beside Au. In our tests it moved some heavy elements' by next to nothing, and Bi's in Bi₂Se₃ by over half."], "caution": "Some of these results are doubtful; see the notes after them.", "structure": {"cell": {"a": 8.964, "b": 4.089, "c": 8.528, "beta": 107.06}, "sites": [["Sc", "4i", 0.3306, 0, 0.7795], ["Pd", "4i", -0.0001, 0, 0.6719], ["Pd", "4i", 0.3335, 0, 0.1069], ["Au", "2a", 0, 0, 0], ["Au", "4i", 0.3364, 0, 0.4438]], "relaxed_in": "r²SCAN", "starting_structure": "a calculated one from the Alexandria database"}, "values": {"sites": {"Sc": {"Vzz_1e21_V_per_m2": 0.59, "asymmetry": 0.52, "isotope": "45Sc", "quadrupole_coupling_size_MHz": 3.12, "highest_NQR_line_MHz": 0.65}, "Pd1": {"Vzz_1e21_V_per_m2": -3.84, "asymmetry": 0.94, "isotope": "105Pd", "quadrupole_coupling_size_MHz": 61.3, "highest_NQR_line_MHz": 16.4}, "Pd2": {"Vzz_1e21_V_per_m2": 7.27, "asymmetry": 0.23, "isotope": "105Pd", "quadrupole_coupling_size_MHz": 116, "highest_NQR_line_MHz": 34.5}, "Au1": {"Vzz_1e21_V_per_m2": -25.9, "asymmetry": 0.21, "Vzz_axis": "at 35° to its shortest bond (to Pd)", "isotope": "197Au", "quadrupole_coupling_size_MHz": 343, "highest_NQR_line_MHz": 173}, "Au2": {"Vzz_1e21_V_per_m2": 8.43, "asymmetry": 0.84, "Vzz_axis": "at 72° to its shortest bond (to Au)", "isotope": "197Au", "quadrupole_coupling_size_MHz": 111, "highest_NQR_line_MHz": 62.0}}}, "ground_state": {"method": "r²SCAN", "program": "our DFT code", "energy_above_hull_meV_per_atom": 44, "magnetic_order": "none"}, "notes_on_the_results": {"notes": ["By Löwdin's projections in our DFT code, Au1's d orbitals hold 9.66 electrons, and dxy + dx²−y² − (dxz + dyz)/2 − dz² is −0.02, with z along the axis of Vzz; Au2's d orbitals hold 9.68 electrons, and dxy + dx²−y² − (dxz + dyz)/2 − dz² is +0.02, with z along the axis of Vzz. These counts move charge from anions to cations, so they compare only between sites with like neighbours, and to about 0.03 electron. A positive imbalance makes Vzz more positive, but uneven p orbitals, which aren't counted, often outweigh it.", "The gradient at Pd1 and Pd2 is what is left of large parts that cancel. In our repeats of gradients over 0.3 × 10²¹ V/m² that passed our other checks, our DFT code's and VASP's sizes differed by over a quarter at 3 of 36 sites of Pd.", "The gradient at Au1 and Au2 is less sure than the known error says. Those of linear gold(I) were 11 to 38% too small, and those of square-planar gold(III) up to 1.9 mm/s off, most of all where the measured one is near zero.", "At Sc, Pd1 and Pd2, a coarser mesh of k-points may change the gradient by up to a quarter, or by 0.04 × 10²¹ V/m² where it is small.", "Where the asymmetry is near 1, Vzz's sign and axis say little."]}, "run_times": {"this_property": ["Our DFT code, r²SCAN single point with electric field gradients (9 atoms, 2,700 k-points): 35 s on 16 vCPUs (Intel Xeon).", "Our DFT code, r²SCAN single point with electric field gradients on a coarser k-mesh as a check (9 atoms, 1,296 k-points): 2.6 min on 4 vCPUs (Intel Xeon).", "Our DFT code, r²SCAN single point (9 atoms, 576 k-points): 21 s on 16 vCPUs (AMD EPYC).", "Together these used 25 vCPU-minutes."]}}